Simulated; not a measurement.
{"formula": "MoCrNi2", "space_group": "I4/mmm", "property": "Bader charges", "method": {"name": "r²SCAN, with Bader's analysis of the density", "program": "our DFT code", "known_error": "In our tests on over 100 crystals, our DFT code's and VASP's mean charges of an element differed by 0.01 e in the median, and by about 0.3 e at most, in perchlorates, where our DFT code's match a calculation with all the electrons."}, "notes": ["A Bader charge is not an oxidation state: in a salt it's usually smaller, and in an alloy it also counts how the atoms share the space.", "Our own script averages the atoms' charges, and gives any maximum of the density on a bond between two like atoms of a non-metal or metalloid to those atoms.", "Electrons between the atoms, as in an electride, count as an atom's unless the density has a maximum there.", "The remaining notes are on the crystal's structure and ground state.", "r²SCAN puts the magnetic metals Cr, Fe and Co too low in energy beside many of their compounds, so one that has been made can seem unstable, most of all where that element is among its competing phases.", "r²SCAN can give a metal moments that are too large, or that the real one lacks, and can choose the wrong order."], "structure": {"cell": {"a": 3.612, "c": 7.484}, "sites": [["Mo", "2a", 0, 0, 0], ["Cr", "2b", 0, 0, 0.5], ["Ni", "4d", 0, 0.5, 0.25]], "relaxed_in": "r²SCAN", "starting_structure": "a calculated one from the Alexandria database"}, "values": {"mean_charges_e": {"Mo": 0.36, "Cr": 0.62, "Ni": -0.49}, "mean_basin_volumes_Å3": {"Mo": 14.2, "Cr": 10.2, "Ni": 12.2}}, "ground_state": {"method": "r²SCAN", "program": "our DFT code", "energy_above_hull_meV_per_atom": 114, "magnetic_order": "antiferromagnetic"}, "run_times": {"this_property": ["Our DFT code, r²SCAN single point with Bader charges (8 atoms, 968 k-points, spin-polarised): 2.2 min on 4 vCPUs (Intel Xeon)."]}}